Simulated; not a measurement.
{"formula": "La3Zn9Al2", "space_group": "Immm", "property": "plasma frequency and Fermi velocity", "method": {"name": "r²SCAN", "program": "The DFT code and BoltzTraP2 26.3.1", "known_error": "In our tests on 28 metals, its plasma frequencies missed the measured ones by 13% in the median and were mostly too high, most of all in the magnets Fe and FeSn, at 1.7 and 2.6 times the measured."}, "notes": ["BoltzTraP2 interpolated the bands from 2349 irreducible k-points. The sums over the Fermi surface are at 300 K, without spin–orbit coupling. The plasma frequency is Drude's, unscreened. All electrons are taken to have one mean free path λ, which isn't calculated. Correlations that make electrons heavier are left out."], "structure": {"cell": {"a": 4.524, "b": 8.783, "c": 13.745}, "sites": [["La", "2a", 0, 0, 0], ["La", "4i", 0, 0, 0.287], ["Zn", "2d", 0.5, 0, 0.5], ["Zn", "8l", 0, 0.2861, 0.1397], ["Zn", "8l", 0, 0.3575, 0.3487], ["Al", "4h", 0, 0.1767, 0.5]], "relaxed_in": "r²SCAN", "starting_structure": "a calculated one from the Alexandria database"}, "values": {"plasma_frequency_eV": 3.33, "rms_fermi_velocity_1e5_m_per_s": 4.17, "resistivity_times_mean_free_path_1e-16_ohm_m2": 20.9, "lowest_plasma_frequency_eV": 2.47, "highest_plasma_frequency_eV": 4.11, "resistivity_times_mean_free_path_along_best_axis_1e-16_ohm_m2": 14.3, "resistivity_times_mean_free_path_along_worst_axis_1e-16_ohm_m2": 35.8}, "ground_state": {"method": "r²SCAN", "program": "dft", "energy_above_hull_meV_per_atom": 56, "magnetic_order": "none"}, "notes_on_the_results": {"notes": ["The plasma frequency is 4.11 eV along a, 3.19 along c and 2.47 along b, with a root mean square of 3.33. On their own k-mesh, these sums have 0.48 states per eV and atom at the Fermi level.", "The resistivity times λ is 14.3 × 10⁻¹⁶ Ω m² along a, 21.8 along c and 35.8 along b, with a harmonic mean of 20.9."]}, "run_times": {"this_property": ["r²SCAN single point with band energies, 10 runs (14 atoms, 189 k-points): from 10 s (bands at 135 k-points) to 49 s (bands at 320 k-points) on 16 vCPUs, summing to 4.3 min.", "BoltzTraP2, band interpolation and Boltzmann transport, 5 runs (14 atoms, 6 bands): from 2 s (58 irreducible k-points) to 33 s (2,349 irreducible k-points) on 4 vCPUs (AMD EPYC), summing to 47 s.", "Together these used 71 vCPU-minutes."]}}